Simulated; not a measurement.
{"formula": "YPd2Au4", "space_group": "I4/mmm", "property": "orbital make-up of the electronic states", "method": {"name": "r²SCAN, with Löwdin's projections of the states", "program": "our DFT code", "known_error": "In our tests on 61 crystals, our DFT code and VASP agreed within 0.05 eV on a centre and 1 point on a share nine times in ten, but another choice of orbitals often changes a share by 10 to 60% of itself, and typically moves a centre by 0.1 eV, or by 0.3 for an early metal's d and 0.7 for a metal's p."}, "notes": ["Our DFT code projects the states on free atoms' orbitals, made orthogonal by Löwdin's method, and our own script averages over energy, so counts and shares are approximate.", "A shell's centre is the mean energy of the middle 80% of its filled states, over all its element's atoms, and its marks are the means around their 10% and 90% points. Its count includes its share of the bonds, so a formally empty shell has one too.", "Energies are from the Fermi level, and states are counted down to −12 eV, or −17 for Y 4d. A shell may have gaps between its marks, so its centre is a mean and needn't be a level. Weight in a distant band can pull a mark far out, and the centre too.", "Densities of states are of both spins, and are converged to about 5%, except beside narrow peaks and in dips. Those at the Fermi level are averaged over about 0.1 eV, so beside a steep edge they take in its tail.", "The rest of the states lies in shells that aren't named, such as most elements' outer s, or in no orbital, as between the atoms. Most metals' empty p shells aren't projected on, so their neighbours' counts and shares take in part of that weight.", "The d shell of Y is wide enough to take in part of the neighbours' states, so its weight in the filled states and at the Fermi level can be too high.", "These states are calculated without spin–orbit coupling, which would split Au 5d."], "values": {"filled_shells": {"Y 4d": {"electrons_per_atom": 2.0, "centre_eV": -3.5, "lower_mark_eV": -6.4, "upper_mark_eV": -0.5}, "Pd 4d": {"electrons_per_atom": 9.4, "centre_eV": -2.56, "lower_mark_eV": -5.2, "upper_mark_eV": -1.0}, "Au 5d": {"electrons_per_atom": 9.7, "centre_eV": -4.79, "lower_mark_eV": -6.2, "upper_mark_eV": -2.6}}, "states_at_the_fermi_level_per_eV_per_atom": 0.44, "mean_states_per_eV_per_atom_in_ranges_from_the_fermi_level": {"−1.5 to 0 eV": 0.66, "−0.3 to 0 eV": 0.27, "0 to 0.3 eV": 0.61, "0 to 1.5 eV": 0.46}, "shares_at_the_fermi_level_percent": {"Y 4d": 30, "Pd 4d": 22, "Au 5d": 10, "the rest": 39}, "states_at_the_fermi_level_per_eV_per_atom_of_its_element": {"Y 4d": 0.93, "Pd 4d": 0.34, "Au 5d": 0.076}}, "structure": {"cell": {"a": 6.937, "c": 5.357}, "sites": [["Y", "2a", 0, 0, 0], ["Pd", "4d", 0, 0.5, 0.25], ["Au", "8h", 0.3006, 0.3006, 0]], "relaxed_in": "r²SCAN", "starting_structure": "a calculated one from the Alexandria database"}, "ground_state": {"method": "r²SCAN", "program": "our DFT code", "energy_above_hull_meV_per_atom": 38, "magnetic_order": "none"}, "notes_on_the_results": {"notes": ["Within 1.5 eV of the Fermi level the density of states, per eV and atom and averaged over about 0.1 eV, is highest (1.12) at −1.15 eV. Within 1.5 eV of the Fermi level it is lowest (0.21) at −0.25 eV."]}, "run_times": {"this_property": ["Our DFT code, r²SCAN single point with density of states (7 atoms, 9×9×9 k-mesh, 16×16×16 k-mesh for the density of states): 18 s on 16 vCPUs (AMD EPYC)."]}}